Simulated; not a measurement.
{"formula": "Ti5Fe4Ag", "space_group": "P4/mmm", "property": "Bader charges", "method": {"name": "r²SCAN, with Bader's analysis of the density", "program": "our DFT code", "known_error": "In our tests on over 100 crystals, our DFT code's and VASP's mean charges of an element differed by 0.01 e in the median, and by about 0.3 e at most, in perchlorates, where our DFT code's match a calculation with all the electrons."}, "notes": ["Sites are numbered by element in the order of the structure's list, and are given only where an element's atoms differ by 0.05 e or more.", "A Bader charge is not an oxidation state: in a salt it's usually smaller, and in an alloy it also counts how the atoms share the space.", "Our own script averages the atoms' charges, and gives any maximum of the density on a bond between two like atoms of a non-metal or metalloid to those atoms.", "Electrons between the atoms, as in an electride, count as an atom's unless the density has a maximum there.", "The remaining notes are on the crystal's structure and ground state.", "r²SCAN puts the magnetic metals Cr, Fe and Co too low in energy beside many of their compounds, so one that has been made can seem unstable, most of all where that element is among its competing phases.", "r²SCAN can give a metal moments that are too large, or that the real one lacks, and can choose the wrong order."], "values": {"mean_charges_e": {"Ti": 1.23, "Fe": -1.3, "Ag": -0.96}, "charges_of_unlike_sites_e": {"Ti1": 1.26, "Ti2": 1.25, "Ti3": 1.2}, "mean_basin_volumes_Å3": {"Ti": 10.3, "Fe": 16.7, "Ag": 21.6}}, "structure": {"cell": {"a": 2.975, "c": 15.791}, "sites": [["Ti", "1a", 0, 0, 0], ["Ti", "2g", 0, 0, 0.1865], ["Ti", "2g", 0, 0, 0.3733], ["Fe", "2h", 0.5, 0.5, 0.094], ["Fe", "2h", 0.5, 0.5, 0.2845], ["Ag", "1d", 0.5, 0.5, 0.5]], "relaxed_in": "r²SCAN", "starting_structure": "a calculated one from the Alexandria database"}, "ground_state": {"method": "r²SCAN", "program": "our DFT code", "energy_above_hull_meV_per_atom": 36, "magnetic_order": "antiferromagnetic"}, "run_times": {"this_property": ["Our DFT code, r²SCAN single point with Bader charges (20 atoms, 338 k-points, spin-polarised): 92 s on 16 vCPUs (AMD EPYC)."]}}